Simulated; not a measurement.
{"material": "amorphous SiO₂/largely crystalline HfO₂ with an oxide layer of 50% Al and 50% Ta, at 10.9×10¹⁴ cations/cm²", "family": "thinner and thicker dipole layers between amorphous silica and largely crystalline hafnia", "design": {"dopant": "Ta", "codopant": "Al", "share": 50, "cations": 12}, "added_cations_1e14_per_cm2": {"Al": 5.44, "Ta": 5.44}, "method": "Learned potentials made this structure. NEP89 quenched the two films, and PET-MAD relaxed them, and then, with every mass set to 25 u, melted the middle of the stack at 5000 K, held it at 3200 K for 4.5 ps, cooled it to 1400 K in 9 ps and then to 100 K, and relaxed it. r²SCAN at 500 eV (PAW, Γ point, dipole correction) then relaxed it for up to 12 steps, towards 0.12 eV/Å. Atoms tagged 0 stayed where the potentials put them, and those tagged 2 moved as one body. The undoped stacks' and crystalline oxides' values were calculated beforehand in the DFT code, with the same PAW files. A threshold shift is the vacuum step of a blank, which is the same stack with a layer of HfO₂, less this stack's. The blank's layer has as many cations as this one. What HSE06 adds to the blank is taken from a blank with eight. No cell was tested for whether bonds still join the silica to the hafnia.", "check_against_measurements": "At this dose the method failed its check. With La, Al and Y, mean shifts from the blank were 0.37 V off, where predicting no shift gives 0.29, though the three came out in the measured order. From the stack with no layer, which wasn't the check's zero, they were 0.20 V off. The measured values were interpolated or scaled from other doses, and the other elements and quantities are unchecked at this one. Measured with Al alone, in other stacks: +40 mV for each 10¹⁴/cm² (Suarez-Segovia et al., IEEE Electron Device Letters), and +0.12 V for 0.56 nm of its oxide (Zheng et al., IEEE Transactions on Electron Devices, 2022). Measured with Ta alone, in other stacks: about +0.1 V from a cap of unknown dose (Sato et al., VLSI Symposium 2008).", "limits": "There is no silicon channel, gate metal or fixed charge, and the layer was put at the interface by hand. The potentials have no explicit long-range electrostatics. PET-MAD's energies favour large dipoles more than r²SCAN's do, so it probably exaggerates differences between layers. The slab's free faces can set its gap. The melt's height is fixed by an assumed volume for each oxide, which the added thickness mostly repeats.", "note": "This is one small glass. Its step scatters from glass to glass by 0.6 to 1.2 V, depending on the layer, so only the mean of many is a prediction. A state's shares are as the DFT code divides it among the atoms, and another division would give other shares.", "zero_of_the_shifts": "The blank only adds HfO₂ to HfO₂, which should shift nothing, yet its vacuum step lies 0.41 ± 0.05 V from that of the stack with no layer, for an unknown cause. So the zero of these shifts is unsure by about that much, and those from the blank were mostly more negative than the measured ones.", "threshold_shift_of_all_cells_V": {"mean": 0.024, "standard_error": 0.073, "cells": 128, "mean_from_the_stack_with_no_layer": 0.434}, "r2SCAN": {"vacuum_step_hafnia_less_silica_eV": -1.469, "slab_gap_eV": 4.173, "highest_filled_state_shares": {"Si": 0.0, "O": 0.96, "Hf": 0.03, "Ta": 0.0, "Al": 0.01}, "lowest_empty_state_shares": {"Si": 0.0, "O": 0.44, "Hf": 0.51, "Ta": 0.04, "Al": 0.0}, "threshold_shift_V": -0.328, "largest_force_left_eV_per_angstrom": 0.082, "dopants": {"Al": {"effective_coordination_number": 4.13, "oxygen_bond_angstrom": 1.788, "share_of_its_oxygens_on_Si": 0.14, "share_of_its_oxygens_on_Hf": 0.62}, "Ta": {"effective_coordination_number": 4.46, "oxygen_bond_angstrom": 1.908, "share_of_its_oxygens_on_Si": 0.25, "share_of_its_oxygens_on_Hf": 0.33}}, "Si_O_Si_bridges": 42, "oxygens_on_one_Si": 12, "O_O_bonds": 0}, "structure_from_the_learned_potentials": {"cell_angstrom": [10.5, 10.5, 31.0], "elements": "Si O Si O O O O Si Si Si O Si Si O O O O O Si O O O Si Si O O Si O O Si Si O Si O O O O O Si O O Si O O O O O Si Si O O O O Si Si O O O O O O Si Si O O O O Si O Si O O O Hf Hf O Hf Hf O Hf Hf O O O O O O O O O Hf Hf Hf O O O O O O O Hf Hf Hf Hf O O O O Hf O O O Hf O O Hf O O O O O Hf O O O O O Hf O O O O Hf O Hf Hf Hf Hf O O O O O Hf Ta Al O O O O O Al O O O O Al O Ta Ta O Ta O O O Al O O O O O O O O Al Ta O Ta Al O", "tags": "111110010000110110011101010101100001001110000101001011000001110010111011222111211211211111222111121211121212111112122212112122121112111112111221111111111111111111111111111111111111", "positions_angstrom": [[6.365, 6.967, 9.857], [2.714, 7.202, 13.364], [1.642, 2.612, 10.606], [4.434, 1.392, 13.009], [7.374, 0.336, 10.281], [4.228, 0.771, 6.283], [3.615, 0.023, 8.637], [10.449, 6.735, 10.434], [8.544, 1.323, 6.399], [1.654, 8.799, 6.903], [7.317, 7.693, 6.38], [6.32, 3.353, 6.435], [7.853, 6.012, 12.088], [7.189, 3.144, 10.41], [10.498, 6.438, 8.824], [6.493, 6.072, 11.201], [8.974, 6.442, 11.003], [3.289, 8.769, 6.734], [4.272, 9.977, 7.252], [6.764, 8.437, 10.342], [4.293, 6.916, 15.498], [8.67, 9.279, 12.028], [1.027, 1.058, 6.114], [5.851, 3.022, 9.479], [3.034, 5.487, 8.3], [2.87, 3.134, 11.586], [7.544, 6.204, 7.022], [0.329, 8.284, 10.795], [8.376, 9.32, 8.263], [4.368, 2.519, 11.807], [7.033, 3.27, 12.055], [3.107, 3.1, 7.409], [0.102, 6.146, 7.244], [7.594, 2.522, 5.85], [7.888, 10.376, 5.983], [10.001, 2.277, 14.002], [9.104, 5.886, 6.715], [1.35, 9.315, 8.445], [2.969, 7.749, 14.897], [9.892, 0.066, 10.047], [0.945, 5.802, 11.276], [2.081, 4.222, 7.944], [1.308, 1.248, 7.72], [0.946, 4.78, 6.937], [2.177, 1.953, 5.336], [0.358, 0.019, 12.475], [8.712, 1.345, 8.043], [7.172, 9.608, 11.352], [7.343, 9.203, 6.983], [6.665, 4.953, 6.442], [2.311, 0.71, 16.707], [1.139, 9.95, 5.856], [4.87, 1.998, 10.333], [4.027, 5.635, 9.578], [8.544, 0.18, 9.167], [5.803, 9.532, 7.375], [6.145, 2.661, 7.913], [0.892, 7.412, 6.594], [7.179, 6.339, 8.601], [7.988, 4.47, 12.563], [1.456, 3.598, 9.344], [0.537, 1.548, 12.985], [2.012, 0.276, 8.831], [4.918, 3.121, 5.598], [3.466, 5.646, 11.096], [10.025, 1.533, 5.754], [1.943, 1.06, 10.224], [10.144, 9.625, 11.35], [5.067, 4.421, 9.417], [3.613, 2.255, 6.109], [4.818, 7.027, 9.384], [6.258, 9.846, 12.623], [2.016, 9.605, 23.815], [9.022, 7.933, 24.946], [0.283, 5.497, 23.337], [0.254, 6.196, 21.36], [9.051, 2.612, 22.72], [9.072, 2.688, 18.778], [9.032, 4.507, 23.843], [3.402, 0.857, 14.907], [5.342, 7.718, 21.158], [7.273, 6.688, 25.073], [7.828, 4.032, 17.752], [9.144, 1.767, 20.768], [5.52, 1.541, 24.52], [0.466, 9.376, 17.164], [7.242, 1.087, 22.527], [1.911, 1.528, 13.834], [2.036, 1.496, 20.977], [5.079, 0.865, 18.184], [3.763, 0.206, 24.352], [7.264, 0.205, 24.364], [5.52, 7.942, 24.939], [3.763, 3.549, 22.322], [3.864, 0.897, 22.52], [9.956, 2.176, 16.634], [1.102, 7.262, 19.013], [3.775, 9.128, 25.656], [7.209, 6.516, 21.29], [9.023, 1.537, 24.536], [0.354, 0.318, 20.536], [2.061, 2.527, 17.597], [3.768, 0.276, 20.547], [3.783, 5.5, 23.336], [5.613, 4.28, 19.482], [2.022, 1.541, 24.518], [5.752, 9.671, 20.666], [2.011, 7.034, 23.139], [7.316, 5.534, 19.179], [3.868, 6.308, 21.444], [0.297, 3.582, 22.298], [5.312, 1.773, 20.738], [2.013, 2.576, 22.732], [5.533, 4.514, 23.832], [2.345, 5.268, 19.86], [0.262, 0.203, 24.363], [5.513, 7.034, 23.133], [3.772, 6.686, 25.076], [5.553, 0.604, 15.219], [0.268, 9.123, 25.664], [7.81, 0.282, 17.079], [7.26, 0.558, 20.59], [7.262, 9.126, 25.664], [0.833, 4.765, 13.738], [2.032, 4.511, 23.834], [0.273, 6.682, 25.082], [8.562, 9.556, 20.691], [7.288, 5.498, 23.335], [7.267, 3.603, 22.293], [5.437, 3.644, 12.266], [7.21, 1.934, 19.109], [5.522, 9.606, 23.804], [0.274, 7.262, 17.099], [3.457, 8.791, 21.021], [0.312, 5.218, 19.409], [9.201, 7.725, 21.089], [5.508, 2.618, 22.741], [2.019, 7.937, 24.944], [3.436, 8.443, 17.723], [2.134, 10.404, 19.264], [0.175, 0.989, 22.547], [9.025, 7.03, 23.138], [9.016, 9.601, 23.818], [2.048, 7.295, 20.887], [9.599, 0.293, 16.704], [6.046, 0.134, 16.897], [6.754, 6.251, 17.259], [0.66, 3.193, 18.908], [8.944, 6.88, 19.314], [9.968, 0.691, 18.693], [8.963, 4.368, 19.948], [3.881, 4.732, 19.168], [1.562, 3.795, 16.177], [3.186, 9.353, 14.888], [9.139, 7.553, 15.953], [5.445, 7.004, 19.263], [2.175, 9.694, 17.676], [3.468, 4.695, 13.93], [4.155, 4.529, 15.66], [4.988, 7.407, 17.36], [5.96, 4.43, 15.438], [2.304, 5.559, 12.607], [0.439, 2.528, 11.669], [7.814, 7.008, 13.361], [5.949, 8.88, 16.914], [6.087, 0.814, 13.53], [10.416, 5.377, 17.49], [7.259, 1.932, 12.915], [3.614, 2.987, 18.76], [3.818, 2.703, 15.961], [3.984, 5.37, 17.458], [0.068, 7.821, 13.551], [9.336, 10.1, 14.951], [0.522, 8.842, 21.129], [5.441, 2.445, 19.062], [9.041, 8.262, 14.225], [8.869, 4.666, 15.297], [10.462, 3.782, 15.061], [7.444, 4.915, 16.278], [1.744, 7.225, 15.815]]}, "structure_after_r2SCAN": {"cell_angstrom": [10.5, 10.5, 31.0], "elements": "Si O Si O O O O Si Si Si O Si Si O O O O O Si O O O Si Si O O Si O O Si Si O Si O O O O O Si O O Si O O O O O Si Si O O O O Si Si O O O O O O Si Si O O O O Si O Si O O O Hf Hf O Hf Hf O Hf Hf O O O O O O O O O Hf Hf Hf O O O O O O O Hf Hf Hf Hf O O O O Hf O O O Hf O O Hf O O O O O Hf O O O O O Hf O O O O Hf O Hf Hf Hf Hf O O O O O Hf Ta Al O O O O O Al O O O O Al O Ta Ta O Ta O O O Al O O O O O O O O Al Ta O Ta Al O", "tags": "111110010000110110011101010101100001001110000101001011000001110010111011222111211211211111222111121211121212111112122212112122121112111112111221111111111111111111111111111111111111", "positions_angstrom": [[6.324, 6.984, 9.813], [2.598, 7.17, 13.205], [1.616, 2.607, 10.574], [4.434, 1.373, 12.923], [7.357, 0.349, 10.254], [4.228, 0.771, 6.283], [3.615, 0.023, 8.637], [10.399, 6.739, 10.42], [8.544, 1.323, 6.399], [1.654, 8.799, 6.903], [7.317, 7.693, 6.38], [6.32, 3.353, 6.435], [7.781, 6.008, 12.006], [7.181, 3.126, 10.37], [10.498, 6.438, 8.824], [6.419, 6.065, 11.135], [8.899, 6.507, 10.949], [3.289, 8.769, 6.734], [4.272, 9.977, 7.252], [6.704, 8.455, 10.295], [4.191, 6.868, 15.292], [8.632, 9.252, 11.946], [1.027, 1.058, 6.114], [5.835, 3.033, 9.458], [3.034, 5.487, 8.3], [2.849, 3.145, 11.539], [7.544, 6.204, 7.022], [0.331, 8.271, 10.809], [8.376, 9.32, 8.263], [4.348, 2.523, 11.756], [7.022, 3.264, 12.008], [3.107, 3.1, 7.409], [0.102, 6.146, 7.244], [7.594, 2.522, 5.85], [7.888, 10.376, 5.983], [10.046, 2.359, 13.993], [9.104, 5.886, 6.715], [1.35, 9.315, 8.445], [2.868, 7.702, 14.733], [9.894, 0.054, 10.031], [0.821, 5.718, 11.242], [2.081, 4.222, 7.944], [1.308, 1.248, 7.72], [0.946, 4.78, 6.937], [2.177, 1.953, 5.336], [0.279, 0.054, 12.466], [8.712, 1.345, 8.043], [7.134, 9.611, 11.299], [7.343, 9.203, 6.983], [6.665, 4.953, 6.442], [2.197, 0.615, 16.507], [1.139, 9.95, 5.856], [4.84, 2.007, 10.282], [4.024, 5.647, 9.556], [8.544, 0.18, 9.167], [5.803, 9.532, 7.375], [6.145, 2.661, 7.913], [0.892, 7.412, 6.594], [7.179, 6.339, 8.601], [7.978, 4.475, 12.462], [1.435, 3.589, 9.318], [0.503, 1.595, 12.948], [2.012, 0.276, 8.831], [4.918, 3.121, 5.598], [3.398, 5.655, 11.038], [10.025, 1.533, 5.754], [1.932, 1.054, 10.226], [10.13, 9.619, 11.338], [5.07, 4.441, 9.401], [3.613, 2.255, 6.109], [4.787, 7.048, 9.329], [6.258, 9.834, 12.596], [1.913, 9.436, 23.471], [8.919, 7.765, 24.602], [0.18, 5.328, 22.993], [0.125, 6.055, 21.013], [8.946, 2.454, 22.394], [8.929, 2.595, 18.516], [8.928, 4.339, 23.499], [3.366, 0.783, 14.765], [5.239, 7.596, 20.859], [7.17, 6.52, 24.73], [7.688, 3.943, 17.476], [9.016, 1.627, 20.458], [5.417, 1.373, 24.176], [0.339, 9.316, 16.832], [7.15, 0.914, 22.197], [1.927, 1.526, 13.694], [1.936, 1.386, 20.589], [4.905, 0.705, 18.087], [3.66, 0.037, 24.009], [7.161, 0.037, 24.02], [5.416, 7.773, 24.595], [3.659, 3.391, 21.992], [3.714, 0.72, 22.177], [9.783, 2.166, 16.475], [0.947, 7.162, 18.66], [3.672, 8.959, 25.312], [7.144, 6.399, 20.956], [8.92, 1.369, 24.192], [0.262, 0.145, 20.233], [1.984, 2.387, 17.488], [3.694, 0.106, 20.187], [3.68, 5.332, 22.992], [5.523, 4.193, 19.28], [1.919, 1.373, 24.174], [5.667, 9.53, 20.38], [1.908, 6.866, 22.795], [7.187, 5.442, 18.875], [3.797, 6.092, 21.055], [0.192, 3.42, 21.973], [5.222, 1.637, 20.492], [1.912, 2.398, 22.38], [5.43, 4.345, 23.489], [2.16, 5.195, 19.554], [0.159, 0.035, 24.019], [5.41, 6.865, 22.789], [3.669, 6.518, 24.732], [5.513, 0.553, 15.13], [0.165, 8.955, 25.32], [7.719, 0.202, 16.989], [7.161, 0.419, 20.257], [7.159, 8.958, 25.32], [0.739, 4.858, 13.775], [1.929, 4.343, 23.49], [0.17, 6.514, 24.738], [8.496, 9.429, 20.332], [7.185, 5.329, 22.991], [7.164, 3.444, 21.972], [5.423, 3.641, 12.213], [7.057, 1.87, 18.841], [5.418, 9.438, 23.46], [0.066, 7.219, 16.813], [3.376, 8.619, 20.715], [0.159, 5.134, 19.037], [9.087, 7.58, 20.752], [5.408, 2.462, 22.428], [1.916, 7.768, 24.6], [3.359, 8.366, 17.485], [2.002, 10.173, 19.003], [0.097, 0.836, 22.211], [8.922, 6.862, 22.794], [8.913, 9.432, 23.474], [1.931, 7.153, 20.553], [9.478, 0.261, 16.47], [5.954, 0.047, 16.788], [6.63, 6.16, 16.973], [0.517, 3.146, 18.65], [8.886, 6.749, 18.934], [9.947, 0.62, 18.42], [8.843, 4.282, 19.648], [3.786, 4.699, 19.037], [1.645, 3.697, 16.073], [3.102, 9.297, 14.726], [8.871, 7.65, 15.834], [5.38, 6.893, 18.994], [2.049, 9.555, 17.377], [3.322, 4.587, 13.842], [3.959, 4.36, 15.578], [4.903, 7.332, 17.101], [5.758, 4.285, 15.257], [2.216, 5.5, 12.525], [0.396, 2.552, 11.614], [7.654, 7.001, 13.271], [5.897, 8.806, 16.734], [6.083, 0.813, 13.475], [10.341, 5.225, 17.0], [7.255, 1.935, 12.877], [3.52, 2.933, 18.624], [3.806, 2.524, 15.91], [3.894, 5.311, 17.308], [-0.091, 7.849, 13.515], [9.076, 10.177, 14.712], [0.419, 8.67, 20.831], [5.307, 2.381, 18.868], [8.841, 8.3, 14.079], [8.689, 4.663, 15.058], [10.37, 3.902, 15.104], [7.254, 4.805, 16.007], [1.636, 7.209, 15.65]]}, "run_times": ["melt and quench of 2 cells with the learned potential PET-MAD, 64 runs (180 atoms): 3,320 to 6,117 s each on 4 vCPUs (AMD EPYC, Intel Xeon).", "r²SCAN relaxation, 128 runs (180 atoms): 128 to 906 s each on 16 vCPUs (AMD EPYC, Intel Xeon).", "HSE06 single point, 4 runs (180 atoms): 454 to 671 s each on 16 vCPUs (AMD EPYC)."]}